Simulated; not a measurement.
{"formula": "SrAs2O4", "space_group": "C2", "property": "Pockels effect", "method": {"name": "r²SCAN perturbation theory for χ⁽²⁾, the Raman tensors and the Born charges, and r²SCAN+rVV10 finite displacements for the vibrations at Γ, in a clamped cell at 0 K and at low optical frequency", "program": "The DFT code, with our own scripts for combining those by Veithen, Gonze and Ghosez's formula", "known_error": "In our tests on ten bulk crystals with gaps over 1.5 eV in r²SCAN, a main entry was typically 16% from the measured one and 0.6 to 1.3 times it, but three or four times off against films of AlN and GaN, and other entries were rougher."}, "notes": ["r is in Voigt's notation, with x along a, y along b and z normal to both. Symmetry gives the entries that aren't listed, and all change sign in the inverted crystal.", "Each largest value is over all polarisations of the light and directions of the field. The field's sense, which isn't given, is the one that makes r positive, and its parts' signs follow that.", "A field E changes the refractive index n by −n³rE/2.", "The electrons' and the ions' parts are given for the six largest entries only.", "The remaining notes are on the crystal's structure and ground state.", "The gap in r²SCAN+rVV10 is typically 20 to 30% too narrow, by our tests."], "caution": "The crystal's structure or ground state is in some doubt; see the notes after the results.", "structure": {"cell": {"a": 17.57, "b": 4.435, "c": 6.315, "beta": 93.12}, "sites": [["Sr", "4c", 0.2462, 0, 0.2501], ["As", "4c", 0.0954, 0.4641, 0.4253], ["As", "4c", 0.0915, 0.9651, 0.7835], ["O", "4c", 0.1049, 0.5706, 0.7074], ["O", "4c", 0.1067, 0.0702, 0.5047], ["O", "4c", 0.1821, 0.0103, 0.8969], ["O", "4c", 0.1896, 0.5083, 0.3677]], "relaxed_in": "r²SCAN+rVV10", "starting_structure": "a guess, made by putting other elements into another crystal's structure, and relaxing or resizing it with learned potentials"}, "values": {"largest_r_pm_per_V": 4.34, "largest_n3r_pm_per_V": 27.9, "largest_n3r_over_the_permittivity_along_the_field_pm_per_V": 2.87, "of_the_largest_r": {"light_polarised": "along b", "field": "along b", "electrons_part_pm_per_V": 0.35, "ions_part_pm_per_V": 3.99, "clamped_permittivity_along_the_field": 9.72, "vibrations_that_give_most": [{"frequency_cm-1": 475, "part_pm_per_V": 1.55, "kinetic_energy": "69% on O and 31% on As"}, {"frequency_cm-1": 403, "part_pm_per_V": 1.01, "kinetic_energy": "91% on O"}, {"frequency_cm-1": 560, "part_pm_per_V": 0.5, "kinetic_energy": "93% on O"}]}, "r_pm_per_V": {"r22": -4.34, "r32": 1.37, "r12": 0.84, "r61": 0.24, "r52": -0.24, "r43": 0.22, "r41": 0.06, "r63": 0.02}, "electrons_parts_pm_per_V": {"r22": -0.35, "r32": 0.03, "r12": 0.16, "r61": 0.14, "r52": 0.03, "r43": 0.02}, "ions_parts_pm_per_V": {"r22": -3.99, "r32": 1.34, "r12": 0.67, "r61": 0.1, "r52": -0.26, "r43": 0.2}, "refractive_indices_for_light_polarised": {"at θ = 23° from z and φ = 180° from x": 1.721, "at θ = 67° from z and φ = 0° from x": 1.756, "along b": 1.86}}, "ground_state": {"method": "r²SCAN+rVV10", "program": "dft", "energy_above_hull_meV_per_atom": 13, "magnetic_order": "none"}, "notes_on_the_results": {"notes": ["The electrons' response keeps r²SCAN's own gap, which is about 4.4 eV on its k-mesh, though a mesh can miss the band edges. The cell is clamped, as above its acoustic resonances, so the part that a piezoelectric strain adds is left out.", "The product n³r is largest for about the same light and field as r.", "The ratio of n³r to the clamped permittivity along the field is largest for about the same light and field as r.", "The remaining notes are on the crystal's structure and ground state.", "Learned potentials relaxed some other structures of this formula and put them higher, and DFT didn't calculate them, so one may still be lower."]}, "run_times": {"this_property": ["r²SCAN DFPT Raman tensors and χ⁽²⁾ with their ground state (14 atoms, 15 k-points, 100-point k-mesh for the density and further k-points of its own for the field's response): 71 s on 16 vCPUs (AMD EPYC).", "r²SCAN+rVV10 finite-difference Γ-point phonons with their ground state (14 atoms, 36 k-points): 1.9 min on 16 vCPUs (AMD EPYC).", "r²SCAN DFPT permittivity and Born charges with their ground state (14 atoms, 36 k-points, further k-points of its own for the field's response): 18 s on 16 vCPUs (AMD EPYC).", "Together these used 54 vCPU-minutes."]}}